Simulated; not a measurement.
{"material": "amorphous SiO₂/largely crystalline HfO₂ with an oxide layer of 50% Li and 50% U", "family": "dipole layers between amorphous silica and largely crystalline hafnia", "design": {"dopant": "Li", "codopant": "U", "share": 50}, "added_cations_1e14_per_cm2": {"Li": 3.63, "U": 3.63}, "method": "Learned potentials made this structure. NEP89 quenched the two films, and PET-MAD relaxed them, and then, with every mass set to 25 u, melted the middle of the stack at 5000 K, held it at 3200 K for 4.5 ps, cooled it to 1400 K in 9 ps and then to 100 K, and relaxed it. r²SCAN at 500 eV (PAW, Γ point, dipole correction) then relaxed it for up to 12 steps, towards 0.12 eV/Å. Atoms tagged 0 stayed where the potentials put them, and those tagged 2 moved as one body. The undoped stacks' and crystalline oxides' values were calculated beforehand in the DFT code, with the same PAW files. A threshold shift is the vacuum step of a blank, which is the same stack with a layer of HfO₂, less this stack's.", "check_against_measurements": "This method missed its check: for six elements, differences between mean shifts were 0.32 V off, where 0.25 was allowed and predicting no change gives 0.44. That supports a large change's direction, and not its size. The other quantities are unchecked. No measured shift was compared for Li. No measured shift was compared for U.", "limits": "There is no silicon channel, gate metal or fixed charge, and the layer was put at the interface by hand. The potentials have no explicit long-range electrostatics. PET-MAD's energies favour large dipoles more than r²SCAN's do, so it probably exaggerates differences between layers. The slab's free faces can set its gap. The melt's height is fixed by an assumed volume for each oxide, which the added thickness mostly repeats.", "note": "This is one small glass. Its step scatters from glass to glass by 0.6 to 1.2 V, depending on the layer, so only the mean of many is a prediction. A state's shares are as the DFT code divides it among the atoms, and another division would give other shares.", "zero_of_the_shifts": "The blank only adds HfO₂ to HfO₂, which should shift nothing, yet its vacuum step lies 0.26 ± 0.05 V from that of the stack with no layer, for an unknown cause. So the zero of these shifts is unsure by about that much, and those from the blank were mostly more negative than the measured ones.", "threshold_shift_of_all_cells_V": {"mean": -0.603, "standard_error": 0.077, "cells": 122, "mean_from_the_stack_with_no_layer": -0.338}, "r2SCAN": {"vacuum_step_hafnia_less_silica_eV": -0.567, "slab_gap_eV": 1.198, "highest_filled_state_shares": {"Si": 0.01, "O": 0.87, "Hf": 0.02, "Li": 0.0, "U": 0.09}, "lowest_empty_state_shares": {"Si": 0.01, "O": 0.12, "Hf": 0.0, "Li": 0.0, "U": 0.87}, "threshold_shift_V": -0.912, "largest_force_left_eV_per_angstrom": 0.24, "dopants": {"Li": {"effective_coordination_number": 2.93, "oxygen_bond_angstrom": 2.006, "share_of_its_oxygens_on_Si": 0.82, "share_of_its_oxygens_on_Hf": 0.36}, "U": {"effective_coordination_number": 4.47, "oxygen_bond_angstrom": 2.017, "share_of_its_oxygens_on_Si": 0.33, "share_of_its_oxygens_on_Hf": 0.52}}, "Si_O_Si_bridges": 40, "oxygens_on_one_Si": 16, "O_O_bonds": 0}, "structure_from_the_learned_potentials": {"cell_angstrom": [10.5, 10.5, 29.0], "elements": "Si O Si O O O O O O Si O O Si O O O Si O O O Si O O O Si O O O O O Si O Si Si Si Si Si Si O O O O O Si Si O O O Si O O Si O Si Si O O Si O Si O O O O Si O O O O O Si O O Hf O O O O O O O O Hf Hf O Hf O O Hf O O O O O O O O O Hf Hf Hf Hf Hf Hf Hf O Hf O O O O O Hf Hf Hf Hf O O O Hf O O O Hf O O O Hf O O O O O Hf Hf O O O O Hf O Hf O O Li O O U Li Li O O O O O O O O U O O U Li O O U", "tags": "0010100110000100011111110000010100001110001101101101011001100100011011102112212211121121212121122212121112211112112122112222112222121221121212211111111111111111111111", "positions_angstrom": [[4.132, 8.754, 5.914], [2.688, 8.373, 5.212], [0.392, 7.052, 15.417], [7.721, 10.191, 6.275], [5.391, 10.251, 18.033], [3.812, 10.216, 6.522], [1.936, 1.716, 6.032], [5.583, 0.602, 9.212], [10.238, 5.194, 11.701], [5.612, 3.394, 6.626], [0.353, 2.418, 8.122], [10.269, 0.332, 6.628], [8.254, 7.881, 8.449], [9.473, 2.905, 10.285], [8.756, 3.938, 7.884], [3.432, 5.638, 8.332], [9.342, 2.672, 8.716], [4.267, 2.865, 10.11], [9.732, 1.806, 15.354], [5.717, 5.345, 9.978], [9.911, 1.39, 13.869], [3.122, 8.916, 12.615], [6.017, 8.322, 16.499], [1.443, 5.816, 9.686], [0.407, 1.832, 6.584], [3.043, 1.366, 8.302], [9.001, 9.326, 8.432], [4.945, 4.82, 6.202], [0.233, 7.231, 5.533], [10.259, 10.321, 13.546], [9.237, 6.753, 5.972], [2.844, 7.96, 10.13], [8.638, 3.799, 6.258], [2.546, 6.866, 8.957], [3.883, 5.871, 6.777], [1.753, 7.31, 6.059], [1.269, 5.343, 11.247], [2.016, 3.065, 12.937], [5.993, 10.043, 12.128], [9.83, 2.774, 5.757], [2.514, 5.866, 5.882], [5.71, 3.415, 8.23], [8.438, 8.847, 12.302], [9.94, 8.817, 13.013], [7.04, 8.724, 6.056], [3.599, 0.362, 10.77], [1.828, 6.813, 14.677], [8.46, 1.379, 8.238], [5.692, 3.692, 9.824], [0.489, 8.188, 16.543], [4.424, 7.41, 6.802], [6.767, 6.38, 10.686], [5.634, 8.903, 5.252], [2.161, 8.016, 11.712], [6.812, 8.67, 12.453], [9.16, 6.843, 7.595], [8.917, 5.226, 5.544], [4.181, 1.252, 9.567], [7.938, 7.041, 9.767], [3.354, 1.25, 6.733], [6.888, 8.104, 7.578], [1.959, 3.846, 11.431], [7.098, 3.296, 5.96], [4.581, 2.198, 6.222], [8.854, 0.055, 7.388], [8.631, 1.781, 12.836], [9.942, 7.67, 14.188], [1.863, 7.658, 7.679], [3.056, 1.857, 13.038], [0.597, 8.496, 11.861], [2.858, 5.557, 14.835], [8.114, 7.74, 5.309], [9.077, 1.628, 23.734], [4.052, 0.15, 12.771], [6.754, 5.407, 16.095], [6.268, 1.626, 23.784], [9.078, 5.13, 23.731], [5.169, 8.655, 19.98], [1.338, 3.377, 21.972], [3.833, 8.627, 23.735], [2.612, 8.745, 20.122], [5.136, 1.557, 19.794], [9.319, 6.845, 19.7], [10.372, 10.375, 23.36], [2.699, 0.09, 18.113], [3.944, 3.293, 19.656], [3.828, 1.633, 23.73], [2.629, 3.247, 18.178], [7.705, 1.628, 22.261], [8.076, 6.968, 18.146], [3.869, 6.876, 21.775], [6.618, 7.728, 13.784], [9.084, 8.629, 23.734], [10.457, 5.181, 19.458], [4.309, 6.153, 14.397], [3.825, 5.131, 23.735], [6.267, 5.126, 23.785], [3.863, 3.384, 21.775], [1.491, 8.799, 18.102], [5.122, 6.877, 23.36], [6.592, 8.525, 18.554], [2.457, 5.128, 22.259], [9.377, 3.46, 19.561], [6.894, 5.22, 18.105], [3.716, 7.027, 19.55], [6.588, 3.378, 21.971], [10.375, 6.877, 23.356], [7.903, 10.233, 18.225], [8.503, 4.37, 13.84], [0.169, 3.205, 17.888], [2.686, 9.708, 15.597], [9.114, 3.376, 21.777], [1.388, 4.963, 17.698], [1.344, 1.624, 18.538], [7.705, 5.128, 22.26], [4.037, 10.33, 19.627], [9.117, 10.376, 21.776], [1.018, 5.128, 23.782], [5.582, 3.745, 18.607], [9.368, 10.269, 19.59], [1.018, 1.626, 23.788], [6.274, 8.629, 23.786], [6.591, 10.376, 21.968], [5.117, 3.378, 23.358], [5.523, 6.534, 18.721], [7.965, 8.588, 20.175], [6.593, 6.879, 21.974], [5.125, 10.376, 23.359], [1.341, 10.378, 21.972], [3.868, 10.374, 21.778], [10.358, 1.659, 19.949], [9.118, 6.879, 21.774], [7.795, 1.694, 19.982], [2.46, 8.629, 22.261], [2.454, 1.628, 22.261], [2.625, 1.617, 20.179], [3.137, 5.116, 20.13], [1.344, 6.879, 21.966], [0.078, 5.643, 16.227], [10.368, 3.376, 23.361], [8.108, 3.453, 17.959], [7.71, 8.628, 22.262], [1.024, 8.626, 23.784], [7.937, 5.096, 20.078], [9.47, 3.296, 16.322], [6.868, 3.056, 10.701], [1.857, 6.733, 18.556], [8.758, 3.698, 12.111], [2.436, 3.417, 9.562], [6.95, 1.148, 10.385], [6.068, 7.747, 11.242], [2.149, 6.426, 12.066], [0.21, 10.489, 18.089], [7.389, 5.586, 11.93], [10.458, 8.497, 19.55], [4.991, 10.352, 14.531], [6.163, 1.84, 16.551], [2.357, 4.265, 13.954], [4.362, 9.181, 16.048], [5.831, 3.974, 13.702], [0.484, 2.479, 13.093], [6.706, 1.661, 18.243], [5.129, 9.474, 10.282], [3.575, 8.176, 17.696], [2.864, 5.123, 16.374], [6.371, 5.645, 14.137]]}, "structure_after_r2SCAN": {"cell_angstrom": [10.5, 10.5, 29.0], "elements": "Si O Si O O O O O O Si O O Si O O O Si O O O Si O O O Si O O O O O Si O Si Si Si Si Si Si O O O O O Si Si O O O Si O O Si O Si Si O O Si O Si O O O O Si O O O O O Si O O Hf O O O O O O O O Hf Hf O Hf O O Hf O O O O O O O O O Hf Hf Hf Hf Hf Hf Hf O Hf O O O O O Hf Hf Hf Hf O O O Hf O O O Hf O O O Hf O O O O O Hf Hf O O O O Hf O Hf O O Li O O U Li Li O O O O O O O O U O O U Li O O U", "tags": "0010100110000100011111110000010100001110001101101101011001100100011011102112212211121121212121122212121112211112112122112222112222121221121212211111111111111111111111", "positions_angstrom": [[4.132, 8.754, 5.914], [2.688, 8.373, 5.212], [0.102, 7.35, 15.14], [7.721, 10.191, 6.275], [4.594, 10.52, 17.653], [3.812, 10.216, 6.522], [1.936, 1.716, 6.032], [5.432, 0.628, 9.414], [10.072, 5.248, 11.623], [5.612, 3.394, 6.626], [0.353, 2.418, 8.122], [10.269, 0.332, 6.628], [8.254, 7.881, 8.449], [9.404, 2.949, 10.288], [8.756, 3.938, 7.884], [3.432, 5.638, 8.332], [9.342, 2.672, 8.716], [4.176, 2.989, 10.092], [9.674, 1.836, 15.315], [5.671, 5.407, 9.919], [9.801, 1.484, 13.802], [3.031, 8.968, 12.496], [5.276, 8.372, 16.329], [1.416, 5.827, 9.66], [0.407, 1.832, 6.584], [3.043, 1.366, 8.302], [9.001, 9.326, 8.432], [4.945, 4.82, 6.202], [0.233, 7.231, 5.533], [10.128, 10.453, 13.333], [9.237, 6.753, 5.972], [2.824, 7.991, 10.092], [8.638, 3.799, 6.258], [2.546, 6.866, 8.957], [3.883, 5.871, 6.777], [1.753, 7.31, 6.059], [1.118, 5.448, 11.228], [1.842, 3.276, 13.002], [5.763, 10.172, 12.087], [9.83, 2.774, 5.757], [2.514, 5.866, 5.882], [5.71, 3.415, 8.23], [8.243, 9.054, 12.075], [9.771, 8.995, 12.717], [7.04, 8.724, 6.056], [3.314, 0.601, 10.882], [1.65, 7.158, 14.623], [8.46, 1.379, 8.238], [5.618, 3.751, 9.801], [0.02, 8.619, 16.111], [4.424, 7.41, 6.802], [6.681, 6.478, 10.624], [5.634, 8.903, 5.252], [2.018, 8.144, 11.602], [6.629, 8.83, 12.343], [9.16, 6.843, 7.595], [8.917, 5.226, 5.544], [4.039, 1.336, 9.653], [7.924, 7.061, 9.772], [3.354, 1.25, 6.733], [6.888, 8.104, 7.578], [1.861, 4.003, 11.487], [7.098, 3.296, 5.96], [4.581, 2.198, 6.222], [8.854, 0.055, 7.388], [8.472, 1.897, 12.835], [9.754, 7.777, 13.793], [1.863, 7.658, 7.679], [2.953, 2.153, 13.147], [0.468, 8.707, 11.592], [2.551, 5.807, 14.88], [8.114, 7.74, 5.309], [8.253, 1.915, 23.414], [3.702, 0.311, 12.908], [6.371, 5.524, 15.888], [5.444, 1.912, 23.464], [8.254, 5.417, 23.412], [4.362, 8.95, 19.643], [0.514, 3.664, 21.652], [3.009, 8.913, 23.415], [1.823, 9.058, 19.798], [4.366, 1.814, 19.477], [8.586, 7.135, 19.418], [9.548, 10.662, 23.041], [1.896, 0.365, 17.733], [3.144, 3.539, 19.336], [3.004, 1.92, 23.41], [1.903, 3.427, 17.811], [6.881, 1.914, 21.941], [7.318, 7.232, 17.893], [3.045, 7.163, 21.455], [6.447, 7.871, 13.658], [8.26, 8.916, 23.414], [9.707, 5.463, 19.225], [4.039, 6.264, 14.386], [3.001, 5.417, 23.416], [5.443, 5.413, 23.465], [3.039, 3.671, 21.455], [0.679, 9.129, 17.868], [4.298, 7.164, 23.041], [5.841, 8.794, 18.278], [1.633, 5.415, 21.939], [8.611, 3.724, 19.284], [6.134, 5.475, 17.922], [2.928, 7.318, 19.223], [5.764, 3.664, 21.651], [9.551, 7.164, 23.036], [7.098, 10.521, 17.9], [8.204, 4.356, 13.807], [-0.582, 3.564, 17.617], [2.459, 10.334, 14.69], [8.29, 3.663, 21.457], [0.759, 5.246, 17.546], [0.524, 1.897, 18.152], [6.881, 5.414, 21.94], [3.222, 10.614, 19.293], [8.293, 10.662, 21.457], [0.194, 5.415, 23.462], [4.793, 3.985, 18.289], [8.532, 10.595, 19.308], [0.194, 1.913, 23.468], [5.45, 8.916, 23.466], [5.767, 10.663, 21.649], [4.294, 3.664, 23.039], [4.738, 6.777, 18.478], [7.175, 8.888, 19.875], [5.769, 7.165, 21.654], [4.301, 10.662, 23.039], [0.517, 10.664, 21.652], [3.044, 10.661, 21.458], [9.602, 1.953, 19.634], [8.294, 7.166, 21.454], [7.053, 1.927, 19.702], [1.636, 8.915, 21.941], [1.63, 1.915, 21.942], [1.828, 1.876, 19.829], [2.28, 5.373, 19.702], [0.52, 7.166, 21.647], [-0.29, 5.983, 15.947], [9.544, 3.663, 23.041], [7.334, 3.655, 17.7], [6.886, 8.914, 21.942], [0.201, 8.913, 23.464], [7.152, 5.361, 19.768], [8.85, 3.368, 15.999], [6.77, 3.138, 10.748], [1.024, 7.097, 18.306], [8.571, 3.78, 12.049], [2.404, 3.651, 9.632], [6.623, 1.058, 10.829], [5.944, 7.842, 11.132], [1.898, 6.589, 12.049], [-0.63, 10.761, 17.808], [7.288, 5.696, 11.892], [9.645, 8.808, 19.282], [4.916, 10.31, 14.476], [5.474, 2.173, 16.2], [1.991, 4.506, 14.043], [3.734, 9.384, 15.752], [5.446, 4.248, 13.321], [0.318, 2.622, 13.046], [5.895, 1.929, 17.928], [4.8, 9.509, 10.407], [2.772, 8.497, 17.344], [2.456, 5.521, 16.449], [6.064, 5.816, 13.967]]}, "run_times": ["melt and quench of 2 cells with the learned potential PET-MAD, 64 runs (166 atoms): 2,204 to 5,526 s each on 4 vCPUs (AMD EPYC, Intel Xeon).", "r²SCAN relaxation, 127 runs (166 atoms): 460 to 5,782 s each on 16 vCPUs (AMD EPYC, Intel Xeon).", "HSE06 single point, 4 runs (166 atoms): 668 to 1,312 s each on 16 vCPUs (AMD EPYC, Intel Xeon)."]}